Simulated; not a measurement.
{"formula": "Tl4TeSe", "space_group": "P2_1/m", "property": "spin–orbit splittings at the band edges", "method": {"name": "r²SCAN with spin–orbit coupling", "program": "dft", "known_error": "In our tests on 11 semiconductors with no atom heavier than tellurium, r²SCAN's split-off energies were typically 5% under the measured ones (in Carrier and Wei, arXiv:cond-mat/0403409), while its gaps are usually too narrow, and its spin splittings have had only one test against measurement (Sakano et al., arXiv:1205.3005)."}, "notes": ["The bands, and so the gap, were made self-consistent with spin–orbit coupling, with no atom moved.", "The crystal has an inversion, which with time reversal keeps every level twofold, so no band's spins are split.", "Coordinates of k are in the reciprocal axes of the conventional cell.", "The remaining notes are on the crystal's structure and ground state.", "Without spin–orbit coupling, a narrow gap in r²SCAN+rVV10 of a compound of Sb, Te, Hg or Tl can be too wide as well as too narrow.", "With spin–orbit coupling a gap in r²SCAN+rVV10 is usually too narrow, so it needn't be nearer the real one than the gap without."], "caution": "Some of these results are doubtful; see the notes after them.", "structure": {"cell": {"a": 6.187, "b": 6.893, "c": 8.848, "beta": 94.53}, "sites": [["Tl", "2e", 0.1652, 0.25, 0.0631], ["Tl", "2e", 0.82, 0.25, 0.6116], ["Tl", "4f", 0.3101, 0.5055, 0.7517], ["Te", "2e", 0.3238, 0.25, 0.41], ["Se", "2e", 0.6467, 0.25, 0.9215]], "relaxed_in": "r²SCAN+rVV10", "starting_structure": "a calculated one from the Alexandria database"}, "values": {"r²SCAN_gap_without_the_coupling_eV": 0.61, "r²SCAN_gap_with_the_coupling_eV": 0.46, "valence_top_at": "near k = (0.4, 0.01, 0.07)", "conduction_bottom_at": "near k = (0.19, 0, −0.32)", "valence_spin_splitting_meV": 0, "valence_spin_splitting_coefficient_α_eV_Å": 0, "conduction_spin_splitting_meV": 0, "conduction_spin_splitting_coefficient_α_eV_Å": 0}, "ground_state": {"method": "r²SCAN+rVV10", "program": "dft", "energy_above_hull_meV_per_atom": 24, "magnetic_order": "none"}, "notes_on_the_results": {"notes": ["In so narrow a gap the coupling may have inverted the bands, which this calculation doesn't check.", "Without the coupling, neither edge is a threefold level that lies clear of the other bands, so no split-off energy is given."]}, "run_times": {"this_property": ["r²SCAN single point, 2 runs (12 atoms): 16 s (24 k-points) and 51 s (120 k-points) on 4 vCPUs (Intel Xeon).", "r²SCAN single point with band energies, 3 runs (12 atoms, 60 k-points): from 6 s (bands at 63 k-points) to 19 s (bands at 70 k-points) on 16 vCPUs, summing to 35 s.", "r²SCAN single point with band energies, 2 runs (12 atoms, 60 k-points): 38 s (bands at 11 k-points) and 48 s (bands at 26 k-points) on 4 vCPUs (Intel Xeon).", "r²SCAN+SOC single point with band energies (12 atoms, 40 k-points, with a search for the band edges over many further k-points): 2.6 min on 16 vCPUs (Intel Xeon).", "Together these used 62 vCPU-minutes."]}}